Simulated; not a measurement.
{"subject": "A step of wet etching: the Si–O bond of Si(OH)₃–OSiF₃, attacked in water by HF₂⁻, with 3 further water molecules", "context": "The cluster is a free molecule that stands for one site of SiO₂, with no lattice to hold it. The etchant is met in buffered and dilute HF. Clusters and etchants are crossed systematically, so this needn't be a workable etch, and one step's rate isn't a film's etch rate.", "cluster_smiles": "O[Si:1](O)(O)[O:2][Si](F)(F)F", "etchant_smiles": "[F-:3].F", "numbered_atoms": "1 is the centre, 2 leaves it, and 3 or an atom like it attacks. Protons on N, O, S and halogens are free to move, so the names are of the starting forms.", "total_charge": -1, "method": {"search": "A learned potential (OrbMol-v2), with a correction for the solvent that we fitted to DFT, searched at random for the complexes, intermediates and saddles, with protons passing directly or by way of the other molecules. It kept only paths on which the named etchant breaks the named bond, though a water may bind the centre too, and which leave the cluster's other bonds whole. So an attack by another of the molecules, on another bond or on a capping group may be faster. Most of that search ran on a quicker network that we taught to copy the potential, which then refined the lowest. All structures are closed shells, so no path by way of radicals, or of the solid's own electrons and holes, was searched.", "structures_and_vibrations": "B3LYP-D4 in PySCF, in a C-PCM continuum of water with SMD's radii (but at least 2 Å for metals), then converged the lowest candidates, followed each saddle downhill to both its ends by relaxations in short steps, and gave the vibrations, by differences of its forces. Its basis is def2-SVP on H to F, and def2-TZVP on heavier atoms without the main groups' f functions, with diffuse functions on N, chalcogens and halogens. Every structure, vibration and energy here is from DFT or beyond. ", "energies": "Final energies are single points by PySCF, in the def2-TZVPD basis with density fitting, in SMD's continuum of water at 25 °C, with SMD18's radii for Br and I and at least 2 Å for each metal. Elements past Kr have def2's scalar-relativistic core potentials, and there is no other relativity, no spin–orbit coupling and no counterpoise correction. The second continuum is C-PCM, with 1.2 times the van der Waals radii (1.32 Å for H, and at least 2.4 Å for metals) and no surface tensions. The values in a vacuum are on the same structures. There most ions with two or more negative charges don't bind their last electrons, which only the basis holds in. CCSD(T) is a composite estimate of its basis limit in a vacuum, with ωB97M-V's solvation energy added: Hartree–Fock in quadruple zeta, MP2's correlation extrapolated from triple and quadruple zeta (both by PySCF), and Psi4's DLPNO-CCSD(T) less its local MP2 in triple zeta, with its normal cut-offs, but for a tight one on pairs and looser ones on triples. The bases are jun-cc-pV(n+d)Z for H, B to F and Al to Cl, cc-pwCVnZ for the d block, and aug-cc-pwCVnZ less its highest diffuse shell for the heavier p block, with core potentials from Cu on. The d block's outer cores and the heavier p block's d shells are correlated, and other cores are frozen. On 14 small reactions of ours, the local approximation was 0.014 eV (0.6% of their mean size) from canonical CCSD(T) on average, and at most 0.04 eV (3%), and bound every complex a little too weakly.", "charges_and_bond_orders": "Charges, Wiberg's bond orders (both in intrinsic atomic orbitals) and frontier levels are ωB97M-V's in SMD. Atoms are numbered by their lines in that point's own structure, and angles are in degrees.", "free_energies": "A free energy adds to each method's energy the zero-point and thermal terms of a rigid rotor and harmonic oscillator, with Grimme's free-rotor entropy for soft modes, at 1 mol/L. Each state is the lowest arrangement that was found for it, with no symmetry number or entropy of conformers, so values are for one bond. Changes of conformer and of hydrogen bonds, the moves of protons away from an intermediate's centre or within the reactants' and products' complexes, and a metal's uptake of water are all taken to be fast.", "barriers_and_rates": "The barrier is the largest rise in free energy along the path, from the separate reactants, their complex, or any intermediate that is reached before that rise's top. B3LYP-D4, with estimated thermal terms, judges which minima off the path are so reached. But where such a minimum seemed deep enough to raise the barrier, and its way in lay within about 30 kJ/mol of that top, ωB97M-V at 25 °C settles it for all methods. Every method's barrier is along the path that is lowest by ωB97M-V, which needn't be its own lowest. Rates are Eyring's, with no tunnelling or recrossing. The continuum is that of pure water at 25 °C at every temperature, which is a rough stand-in for a hot or concentrated bath, and its own entropy is counted in the energy. Bringing molecules together costs a gas's entropy here, so a barrier from the separate reactants probably grows too fast with temperature, by roughly 15 kJ/mol in 100 K, and these rates give no reliable activation energy."}, "known_errors": "These calculations missed their check against measurements, in every method. On 31 measured rates of molecules in water, ωB97M-V's barriers are 13 kJ/mol (17%) off on average, which is over a hundredfold in rate. It orders 49 of 53 clearly different pairs of molecules' rates rightly, but its differences are about as far off as the measured ones are large. Against 19 etch rates of Si, Ge and their compounds, each taken as one site's barrier, it's 27 kJ/mol (30%) off, and orders only 16 of 21 clear pairs rightly, so it doesn't predict selectivities. Its 22 activation energies are 30 kJ/mol (51%) too low on average. No molecule tested an oxidation, fluoride's attack on Si, or any bond of Si or Ge but Si–O, and nothing tested HfO₂, ZrO₂, a low-k film or any III–V compound but AlN. For Si–O bonds, ωB97M-V's barriers are 13 kJ/mol (19%) too high on average for four methylsiloxanes with H₃O⁺ and OH⁻, but 30 (30%) too low against six etch rates of silica. In our own tests, three new searches in place of the one, with an earlier and less thorough way of following them up, moved 102 barriers by 4 kJ/mol (6%) on average, 13 of them by over 10, and by at most 26. Converging and vibrating the structures again in a triple-zeta basis on every atom moved 21 smaller cases' barriers by 1.2 kJ/mol (1.4%) on average, and by at most 4. The forces leave out the grid's response. Adding it, on a finer grid, moved 34 structures' free energies by 0.3 kJ/mol on average (0.4% of a typical barrier), and by at most 3.", "separate_reactants": {"about": "The zero of every level is the cluster alone at 1 mol/L, and the etchant together with its waters at 1 mol/L, each in the continuum. The etchant's waters are arranged as in a further search, for forms with fewer hydrogen bonds, whose softer vibrations lower the free energy. ", "cluster": {"centre": "Si2", "centre's_charge": 1.99, "centre's_neighbours": [{"atoms": "Si2–O5", "group": "O(Si), which leaves", "length_ang": 1.644, "bond_order": 0.64, "charge": -1.03, "hydrogen_bonds_accepted": 0}, {"atoms": "Si2–O1", "group": "OH", "length_ang": 1.629, "bond_order": 0.77, "charge": -0.91, "hydrogen_bonds_accepted": 0, "angle_from_the_leaving_atom": 103}, {"atoms": "Si2–O3", "group": "OH", "length_ang": 1.623, "bond_order": 0.77, "charge": -0.91, "hydrogen_bonds_accepted": 0, "angle_from_the_leaving_atom": 111}, {"atoms": "Si2–O4", "group": "OH", "length_ang": 1.623, "bond_order": 0.77, "charge": -0.91, "hydrogen_bonds_accepted": 0, "angle_from_the_leaving_atom": 111}], "highest_filled_eV": -11.769, "lowest_empty_eV": 0.443, "imaginary_modes_counted_as_real_per_cm": ["36i"]}, "etchant_with_its_waters": {"molecules": "HF₂⁻ + 3 H₂O", "highest_filled_eV": -11.33, "imaginary_modes_counted_as_real_per_cm": ["52i"]}}, "mechanism": "associative: the centre takes a new group, and the bond breaks afterwards", "lowest_path_found": [{"point": "the reactants' complex", "molecules": "Si₂H₃O₄F₃ + HF₂⁻ + 3 H₂O", "free_energy_at_25_C_kJ_per_mol": {"ωB97M-V": 12.5, "PBE0-D3(BJ)": 4.4, "r²SCAN-D4": 0.1, "LC-ωPBE-D3(BJ)": 17.4, "ωB97M-V in C-PCM": 4.1}, "energy_without_thermal_terms_by_ωB97M-V_kJ_per_mol": -66.5, "centre": "Si2", "centre's_charge": 1.95, "centre's_neighbours": [{"atoms": "Si2–O5", "group": "O(Si), which leaves", "length_ang": 1.65, "bond_order": 0.64, "charge": -1.02, "hydrogen_bonds_accepted": 0}, {"atoms": "Si2–O1", "group": "OH", "length_ang": 1.625, "bond_order": 0.78, "charge": -0.94, "hydrogen_bonds_accepted": 0, "angle_from_the_leaving_atom": 106}, {"atoms": "Si2–O3", "group": "OH", "length_ang": 1.627, "bond_order": 0.77, "charge": -0.94, "hydrogen_bonds_accepted": 0, "angle_from_the_leaving_atom": 105}, {"atoms": "Si2–O4", "group": "OH", "length_ang": 1.626, "bond_order": 0.77, "charge": -0.95, "hydrogen_bonds_accepted": 0, "angle_from_the_leaving_atom": 105}]}, {"point": "saddle 1", "what": "Between the two ends of its descents, Si2–F10 forms.", "unstable_mode_per_cm": "142i", "that_mode_mostly_changes": ["Si2–F10"], "free_energy_at_25_C_kJ_per_mol": {"ωB97M-V": 36.6, "PBE0-D3(BJ)": 37.8, "r²SCAN-D4": 26.7, "LC-ωPBE-D3(BJ)": 44.9, "ωB97M-V in C-PCM": 34.6}, "energy_without_thermal_terms_by_ωB97M-V_kJ_per_mol": -44.4, "centre": "Si2", "centre's_charge": 1.92, "centre's_neighbours": [{"atoms": "Si2–O5", "group": "O(Si), which leaves", "length_ang": 1.69, "bond_order": 0.58, "charge": -1.03, "hydrogen_bonds_accepted": 0}, {"atoms": "Si2–O1", "group": "OH", "length_ang": 1.627, "bond_order": 0.78, "charge": -0.93, "hydrogen_bonds_accepted": 0, "angle_from_the_leaving_atom": 99}, {"atoms": "Si2–O3", "group": "OH", "length_ang": 1.645, "bond_order": 0.74, "charge": -0.92, "hydrogen_bonds_accepted": 0, "angle_from_the_leaving_atom": 98}, {"atoms": "Si2–O4", "group": "OH", "length_ang": 1.645, "bond_order": 0.74, "charge": -0.91, "hydrogen_bonds_accepted": 0, "angle_from_the_leaving_atom": 97}, {"atoms": "Si2–F10", "group": "F", "length_ang": 2.321, "bond_order": 0.17, "charge": -0.66, "hydrogen_bonds_accepted": 2, "angle_from_the_leaving_atom": 175}], "other_imaginary_modes_counted_as_real_per_cm": ["15i"]}, {"point": "intermediate 1", "what": "an adduct", "molecules": "Si₂H₃O₄F₄⁻ + HF + 3 H₂O", "free_energy_at_25_C_kJ_per_mol": {"ωB97M-V": 12.2, "PBE0-D3(BJ)": 14.8, "r²SCAN-D4": 7.0, "LC-ωPBE-D3(BJ)": 18.4, "ωB97M-V in C-PCM": 2.2}, "energy_without_thermal_terms_by_ωB97M-V_kJ_per_mol": -73.2, "centre": "Si2", "centre's_charge": 1.92, "centre's_neighbours": [{"atoms": "Si2–O5", "group": "O(Si), which leaves", "length_ang": 1.764, "bond_order": 0.49, "charge": -1.04, "hydrogen_bonds_accepted": 0}, {"atoms": "Si2–O1", "group": "OH", "length_ang": 1.683, "bond_order": 0.67, "charge": -0.88, "hydrogen_bonds_accepted": 1, "angle_from_the_leaving_atom": 89}, {"atoms": "Si2–O3", "group": "OH", "length_ang": 1.676, "bond_order": 0.7, "charge": -0.92, "hydrogen_bonds_accepted": 0, "angle_from_the_leaving_atom": 90}, {"atoms": "Si2–O4", "group": "OH", "length_ang": 1.683, "bond_order": 0.67, "charge": -0.88, "hydrogen_bonds_accepted": 1, "angle_from_the_leaving_atom": 88}, {"atoms": "Si2–F11", "group": "F", "length_ang": 1.735, "bond_order": 0.49, "charge": -0.66, "hydrogen_bonds_accepted": 0, "angle_from_the_leaving_atom": 179}]}, {"point": "saddle 2", "what": "Between the two ends of its descents, Si2–O5 breaks and H18 moves from F11 to O13.", "unstable_mode_per_cm": "119i", "that_mode_mostly_changes": ["Si2–O5"], "free_energy_at_25_C_kJ_per_mol": {"ωB97M-V": 37.3, "PBE0-D3(BJ)": 37.8, "r²SCAN-D4": 26.2, "LC-ωPBE-D3(BJ)": 46.8, "ωB97M-V in C-PCM": 32.2}, "energy_without_thermal_terms_by_ωB97M-V_kJ_per_mol": -48.3, "centre": "Si2", "centre's_charge": 1.96, "centre's_neighbours": [{"atoms": "Si2–O5", "group": "O(Si), which leaves", "length_ang": 2.345, "bond_order": 0.18, "charge": -1.06, "hydrogen_bonds_accepted": 1}, {"atoms": "Si2–O1", "group": "OH", "length_ang": 1.646, "bond_order": 0.73, "charge": -0.9, "hydrogen_bonds_accepted": 0, "angle_from_the_leaving_atom": 81}, {"atoms": "Si2–O3", "group": "OH", "length_ang": 1.643, "bond_order": 0.75, "charge": -0.92, "hydrogen_bonds_accepted": 0, "angle_from_the_leaving_atom": 79}, {"atoms": "Si2–O4", "group": "OH", "length_ang": 1.635, "bond_order": 0.74, "charge": -0.91, "hydrogen_bonds_accepted": 1, "angle_from_the_leaving_atom": 85}, {"atoms": "Si2–F10", "group": "F", "length_ang": 1.645, "bond_order": 0.57, "charge": -0.62, "hydrogen_bonds_accepted": 0, "angle_from_the_leaving_atom": 175}], "other_changing_bonds": [{"atoms": "F11–H18", "length_ang": 1.092, "bond_order": 0.46}, {"atoms": "O13–H18", "length_ang": 1.269, "bond_order": 0.37}]}, {"point": "the products' complex", "molecules": "SiH₃O₃F + SiOF₃⁻ + F⁻ + H₃O⁺ + 2 H₂O", "free_energy_at_25_C_kJ_per_mol": {"ωB97M-V": 14.7, "PBE0-D3(BJ)": 4.7, "r²SCAN-D4": -5.7, "LC-ωPBE-D3(BJ)": 19.7, "ωB97M-V in C-PCM": 14.5}, "energy_without_thermal_terms_by_ωB97M-V_kJ_per_mol": -74.4, "centre": "Si2", "centre's_charge": 1.98, "centre's_neighbours": [{"atoms": "Si2–O5", "group": "O(Si), which leaves", "length_ang": 3.593, "bond_order": 0, "charge": -1.06, "hydrogen_bonds_accepted": 2}, {"atoms": "Si2–O1", "group": "OH", "length_ang": 1.627, "bond_order": 0.77, "charge": -0.94, "hydrogen_bonds_accepted": 0}, {"atoms": "Si2–O3", "group": "OH", "length_ang": 1.622, "bond_order": 0.79, "charge": -0.95, "hydrogen_bonds_accepted": 0}, {"atoms": "Si2–O4", "group": "OH", "length_ang": 1.622, "bond_order": 0.78, "charge": -0.94, "hydrogen_bonds_accepted": 0}, {"atoms": "Si2–F10", "group": "F", "length_ang": 1.612, "bond_order": 0.61, "charge": -0.59, "hydrogen_bonds_accepted": 0}]}], "barrier": {"at_25_C_kJ_per_mol": {"ωB97M-V": 37.3, "PBE0-D3(BJ)": 37.8, "r²SCAN-D4": 26.7, "LC-ωPBE-D3(BJ)": 46.8, "ωB97M-V in C-PCM": 34.6}, "range_over_the_methods_kJ_per_mol": 20.1, "that_range_as_percent_of_ωB97M-V's_barrier": 54, "by_ωB97M-V_it_runs": "from the separate reactants to saddle 2", "its_parts_by_ωB97M-V_kJ_per_mol": {"energy_in_a_vacuum": -130.9, "the_continuum": 82.6, "zero_point_energy": 15.3, "thermal_enthalpy": -9.6, "minus_T_times_entropy": 79.8}, "the_same_rise_by_the_structures'_B3LYP-D4_kJ_per_mol": 35.0}, "rates": [{"celsius": 25, "barrier_by_ωB97M-V_kJ_per_mol": 37.3, "log10_of_the_rate_per_second_with_1_mol_per_L_of_etchant": {"ωB97M-V": 6.3, "PBE0-D3(BJ)": 6.2, "r²SCAN-D4": 8.1, "LC-ωPBE-D3(BJ)": 4.6, "ωB97M-V in C-PCM": 6.7}, "log10_of_the_dilute_rate_constant_from_the_separate_reactants_by_ωB97M-V_L_per_mol_s": 6.3}, {"celsius": 80, "barrier_by_ωB97M-V_kJ_per_mol": 51.2, "log10_of_the_rate_per_second_with_1_mol_per_L_of_etchant": {"ωB97M-V": 5.3, "PBE0-D3(BJ)": 5.2, "r²SCAN-D4": 6.9, "LC-ωPBE-D3(BJ)": 3.9, "ωB97M-V in C-PCM": 5.8}}], "net_reaction": {"about": "That bond's reaction with the neutral reagent, between separate molecules in the continuum with no explicit water, each at 1 mol/L but for water, which is pure. Against eight measured equilibria, ωB97M-V's net reactions are 28 kJ/mol (109%) too favourable for the four in which HF replaces a borate's OH, and 6 (47%) off on average for the rest. Against the NBS tables (Wagman et al., J. Phys. Chem. Ref. Data 11, Suppl. 2, 1982), ωB97M-V in SMD hydrates a lone HF 14 kJ/mol (43%) too weakly, and a water 4 kJ/mol (16%) too strongly, which by itself makes the side with HF too high.", "smiles": "F + O[Si](O)(O)O[Si](F)(F)F >> O[Si](F)(F)F + O[Si](O)(O)F", "free_energy_at_25_C_kJ_per_mol": {"ωB97M-V": -34.9, "PBE0-D3(BJ)": -33.1, "r²SCAN-D4": -37.2, "LC-ωPBE-D3(BJ)": -32.0, "CCSD(T)": -33.7, "ωB97M-V in C-PCM": -31.2}, "energy_without_thermal_terms_by_ωB97M-V_kJ_per_mol": -23.5}, "starts_in_the_search": 8872, "series": ["Si(OH)₃ bound to another Si through O, in which what changes is the group that leaves", "Si(OH)₃–OSiF₃ with each etchant"], "structures_ang": {"the separate cluster": ["O -0.281 1.280 1.276", "Si -0.908 -0.029 0.536", "O -2.305 0.234 -0.246", "O -1.263 -1.268 1.523", "O 0.275 -0.456 -0.522", "Si 1.671 -0.263 -1.237", "F 1.926 1.240 -1.670", "F 1.758 -1.148 -2.545", "F 2.882 -0.685 -0.307", "H -0.795 1.749 1.951", "H -2.367 0.950 -0.896", "H -0.592 -1.604 2.136"], "the reactants' complex": ["O 1.179 0.169 1.625", "Si 1.222 0.527 0.041", "O 1.291 -0.800 -0.898", "O 0.074 1.585 -0.415", "O 2.644 1.323 -0.217", "Si 3.461 2.568 -0.731", "F 3.451 2.691 -2.312", "F 2.909 3.943 -0.167", "F 4.979 2.465 -0.290", "F -2.409 0.975 0.011", "F -2.792 0.147 2.143", "O -0.678 -2.559 -0.383", "O -2.718 -1.194 -1.491", "O -0.692 -1.631 2.242", "H -1.495 -1.070 2.283", "H 0.612 -1.511 -0.755", "H -0.886 1.368 -0.253", "H -0.753 -2.088 1.371", "H -2.629 0.536 1.186", "H -1.460 -2.145 -0.840", "H -0.645 -3.483 -0.674", "H -2.633 -0.347 -0.987", "H -2.538 -0.960 -2.414", "H 0.506 -0.509 1.924"], "saddle 1": ["O 0.159 -0.243 1.104", "Si 1.474 0.138 0.225", "O 1.777 1.728 -0.064", "O 2.011 -0.953 -0.883", "O 2.663 -0.135 1.395", "Si 2.836 -0.451 2.925", "F 2.115 0.593 3.882", "F 4.372 -0.433 3.331", "F 2.288 -1.882 3.347", "F -0.008 0.543 -1.515", "F -3.274 -1.702 -0.884", "O -2.431 0.396 0.743", "O -1.332 -1.484 -2.277", "O -1.851 2.353 -1.126", "H -0.772 0.001 0.857", "H 1.230 2.086 -0.780", "H 1.516 -0.919 -1.716", "H -2.435 -1.631 -1.483", "H -2.838 -0.335 0.236", "H -2.390 1.147 0.105", "H -0.800 -0.679 -1.976", "H -0.741 -2.247 -2.172", "H -2.433 2.397 -1.900", "H -1.135 1.710 -1.372"], "intermediate 1": ["O 1.433 -0.733 1.191", "Si -0.080 -0.313 1.798", "O -1.033 -1.476 2.537", "O -0.635 1.262 1.587", "O -0.795 -0.723 0.238", "Si -1.528 -1.936 -0.416", "F -0.843 -3.355 -0.165", "F -3.046 -2.121 0.039", "F -1.605 -1.787 -2.003", "F 0.769 4.367 -0.842", "F 0.632 0.121 3.319", "O 1.836 -1.221 -1.444", "O 0.337 0.661 -2.721", "O -0.633 2.398 -0.878", "H 0.187 3.529 -0.853", "H -0.894 -1.551 3.491", "H -0.367 1.869 2.292", "H 2.166 -0.604 1.810", "H 1.747 -1.043 -0.474", "H 2.785 -1.168 -1.630", "H 0.900 -0.023 -2.275", "H -0.411 0.161 -3.084", "H -0.282 1.729 -1.525", "H -0.639 1.957 0.010"], "saddle 2": ["O -1.951 1.594 -1.214", "Si -0.454 1.906 -0.604", "O -0.327 2.535 0.909", "O 0.769 0.970 -1.151", "O -1.015 0.042 0.704", "Si -2.290 -0.817 0.461", "F -2.366 -2.115 1.407", "F -3.696 -0.094 0.728", "F -2.440 -1.442 -1.013", "F -0.087 3.294 -1.406", "F 1.429 -2.879 0.579", "O 2.893 0.861 0.630", "O 1.165 -0.877 1.802", "O 0.587 -1.648 -1.688", "H -2.260 2.202 -1.903", "H -0.552 1.882 1.590", "H 0.638 -0.011 -1.271", "H 1.325 -1.967 1.171", "H 3.671 0.439 0.235", "H 2.253 0.968 -0.111", "H 1.871 -0.260 1.471", "H 0.304 -0.504 1.426", "H -0.336 -1.899 -1.846", "H 0.868 -2.180 -0.908"], "the products' complex": ["O 0.511 2.526 -1.287", "Si -0.694 1.432 -1.306", "O -0.173 0.010 -1.886", "O -1.494 1.292 0.098", "O -1.038 -2.050 -0.491", "Si -2.567 -2.092 -0.194", "F -3.234 -3.544 -0.344", "F -2.984 -1.639 1.287", "F -3.456 -1.167 -1.157", "F -1.761 2.046 -2.345", "F 0.067 0.706 2.061", "O 2.845 -0.633 -0.082", "O 0.737 -1.477 1.203", "O 2.087 1.850 0.821", "H 1.184 2.401 -0.570", "H -0.498 -0.814 -1.419", "H -0.954 1.067 0.911", "H 0.430 -0.565 1.621", "H 2.700 -0.658 -1.041", "H 2.722 0.314 0.172", "H 1.569 -1.245 0.668", "H 0.002 -1.752 0.519", "H 1.384 1.509 1.435", "H 2.618 2.483 1.327"]}, "run_times": ["search by a learned potential (OrbMol-v2) plus a model of solvation (24 atoms): 503 s on 32 vCPUs (Intel Xeon).", "convergence of saddles, with the descents to their ends, by B3LYP-D4 in C-PCM water, in PySCF, 2 runs (24 atoms): 890 to 1,024 s each on 8 vCPUs (AMD EPYC, Intel Xeon).", "relaxation of the lowest candidates by B3LYP-D4 in C-PCM water, in PySCF, 3 runs (24 atoms): 479 to 592 s each on 8 vCPUs (AMD EPYC, Intel Xeon).", "vibrations by B3LYP-D4 in C-PCM water, in PySCF, 6 runs (12 to 24 atoms): 113 to 989 s each on 16 vCPUs (AMD EPYC, Intel Xeon).", "search by a learned potential (OrbMol-v2) plus a model of solvation, 2 runs (12 atoms): 83 to 333 s each on 16 vCPUs (AMD EPYC, Intel Xeon).", "relaxation of the lowest candidates by B3LYP-D4 in C-PCM water, in PySCF, 5 runs (2 to 12 atoms): 12 to 435 s each on 4 vCPUs (AMD EPYC).", "vibrations by B3LYP-D4 in C-PCM water, in PySCF, 4 runs (2 to 12 atoms): 7 to 189 s each on 4 vCPUs (AMD EPYC).", "search by a learned potential (OrbMol-v2) plus a model of solvation, 3 runs (2 to 8 atoms): 11 to 142 s each on 4 vCPUs (AMD EPYC).", "def2-TZVPD single points in PySCF, in four functionals in SMD water, and in ωB97M-V also in C-PCM and a vacuum, 5 runs (24 atoms): 471 to 626 s each on 8 vCPUs (AMD EPYC, Intel Xeon).", "def2-TZVPD single points in PySCF, in four functionals in SMD water, and in ωB97M-V also in C-PCM and a vacuum, 5 runs (2 to 12 atoms): 11 to 238 s each on 4 vCPUs (AMD EPYC, Intel Xeon)."]}